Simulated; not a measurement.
{"material": "amorphous La₁O₀.₉₁N₀.₃₉ on 4H-SiC", "family": "amorphous insulators on GaN and silicon carbide", "design": {"channel": "4H-SiC", "host": "La", "guest": null, "share": 0.3, "nitrogen": 0.3}, "what": "band alignment of amorphous La₁O₀.₉₁N₀.₃₉ on 4H-SiC(0001)", "method": "The line-up is the mean of 10 stacks in r²SCAN, and the insulator's edges are the median of 6 vibrating cells in dielectric-dependent PBE0. All were quenched with the learned potential PET-MAD. The channel's edges are HSE06's, with spin–orbit coupling. The code is our DFT code, but for the channel's lattice and spin–orbit shift and the permittivity, which are VASP's. The interfaces are abrupt, with no interlayer. A stack has a gap if r²SCAN gives it over 0.3 eV at its one k-point. The others are averaged in, and the barriers are unsound if they are the majority. The optical permittivity is from r²SCAN in VASP.", "check_against_measurements": {"summary": "Barriers for holes were compared with 18 photoemission values from three groups, mostly of simple oxides on GaN. A change of insulator within one group's values was 0.63 eV off, against 1.03 eV for predicting no change, but among the metal oxides alone it was hardly better than predicting no change. Barriers for electrons failed the same check (1.6 eV off, no better than no change), and oxynitrides, the interface's own dipole and the other properties are unchecked.", "properties": {"barrier for holes": {"bar": "missed, with an error in a change of 0.63 eV, where 0.5 was allowed and predicting no change gives 1.03", "least_change_taken_as_resolved": "0.65 eV"}}, "failed": {"barrier for electrons": "an error in a change of 1.63 eV, against a bar of 0.50 and 1.60 for predicting no change"}}, "known_limit": "Against 12 measured cases on GaN and SiC, ten of this method's conduction edges were within about 0.8 eV, as often high as low. MgO's was about 3 eV too low, and that of an oxide of Al and Ti 1.5 eV too high. So a change in the barrier for electrons between insulators was no better than predicting none.", "caveats": ["By our own rule, a cell is partly crystallised if its cations' strongest Bragg peak is over half a perfect crystal's. Glassy ones have 0.15 to 0.4 of it, and some lie between.", "The hybrid's gaps of these glasses can miss those of real films by about 2 eV either way. Silica's is 9.9 eV against a measured 8.9 (Afanas'ev and Stesmans, 2000), and MgO's barriers on GaN are 2.3 eV for holes and 0.1 for electrons, against a measured 1.2 and 2.8 (Supardan and colleagues, 2019)."], "percent_of_stacks_with_a_gap": 80.0, "channel_gap_ev": 3.137, "values": {"electron_barrier_ev": -0.425, "hole_barrier_ev": 0.088, "insulator_gap_ev": 2.801, "density_g_cm3": 5.761, "optical_permittivity": 4.998}, "standard_errors_of_sampling": {"electron_barrier_ev": 0.169, "hole_barrier_ev": 0.138, "insulator_gap_ev": 0.118, "density_g_cm3": 0.041, "optical_permittivity": 0.052}, "partly_crystallised_but_counted_with_the_rest": {"stacks": "4 of 10", "cells_of_the_glass": "2 of 6"}, "definitions": "The barrier for holes is the channel's valence edge less the insulator's, and that for electrons is the insulator's conduction edge less the channel's. By our own rule, the glass's valence edge passes over one filled level for every 20 anions, which in oxides usually puts it 0.2 to 0.7 eV under the highest, and with nitrogen can put it further. Its conduction edge passes over up to as many empty levels that are spread over fewer than ten atoms.", "run_times": ["r²SCAN and HSE06 on the channel's crystal in our DFT code (8 atoms): 8 s on 16 vCPUs (Intel Xeon).", "melt, quench and vibrations of the glass with PET-MAD, 6 runs (92 atoms): 809 to 1,671 s each on 4 vCPUs (AMD EPYC, Intel Xeon).", "r²SCAN relaxation of the glass in our DFT code, 6 runs (92 atoms): 412 to 1,314 s each on 16 vCPUs (AMD EPYC).", "levels of the glass in our DFT code, once with HSE06 and twice with dielectric-dependent PBE0, 6 runs (92 atoms): 327 to 481 s each on 16 vCPUs (AMD EPYC).", "melt and quench of the insulator on the channel with PET-MAD, 10 runs (266 atoms): 632 to 1,019 s each on 16 vCPUs (AMD EPYC, Intel Xeon).", "r²SCAN relaxation of the stack in our DFT code, 10 runs (362 atoms): 294 to 663 s each on 16 vCPUs (AMD EPYC, Intel Xeon)."]}